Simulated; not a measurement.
{"series": "On the fivefold site of the (01-12) face of a trifluoride of corner-sharing octahedra, AlCl(CH₃)₂ hands one CH₃ to a metal atom, and leaves with one of the surface's halogen atoms", "what_changes": "the compound", "about": "These values are gathered from the members' own records, and the series may have further members that aren't given here. A pair of members is compared in the methods that have both. The methods disagree on it if two put it in opposite orders, each by more than any stated margin, and it's otherwise too close to tell if one is within that margin. Signs are counted likewise. A percentage is null where the mean size is within the margin. Agreement between methods doesn't show that they're right.", "quantities": [{"quantity": "the barrier from the lowest earlier minimum on the surface to the saddle, in eV", "methods_and_checks": ["A model of a step in thermal atomic layer etching. Materials and reagents are varied systematically, so this pair needn't be a known or workable etch. A star marks what is bound to the surface. Each gas is the one written molecule, though some would condense or form dimers, as those of Al and Ga do strongly. Plane-wave PAW DFT on slabs in the DFT code, with no zero-point terms. A learned potential proposed the structures, r²SCAN+rVV10 converged them, and any other method is a single point on those. This sort missed our check against the temperatures at which chlorosilanes begin to exchange Cl for F on fluoride powders, which tests only an order. Over 14 cases, the path's highest point over the free reagent in r²SCAN+rVV10 put 16 of 22 like pairs (73%) in the measured order, where the mark was 75% and chance gives 50%. No other reagent or sort of surface was tested. Si(CH₃)₄, which doesn't react, lay above SiCl₄ on 5 of the 5 fluorides that have both values, where the mark was 5 of 6. No single step's measured barrier was found. RPBE has no dispersion term, so can put a state that dispersion binds, as it does a large adsorbed molecule, far too high. The methods' agreement is therefore also counted without it. A search with twice the effort and another seed led DFT to a highest saddle or a product over 0.1 eV lower in 8 of 28 repeated cases (by up to 1.19 eV), and to another sort of outcome in 3. On bare oxides alone, it found a lower one in 4 of 7. "], "members": [{"member": "AlF₃", "note": "F* + AlCl(CH₃)₂ → CH₃* + AlFCl(CH₃). Al goes to a terminal F that isn't bonded to that Al atom. In r²SCAN+rVV10 this path's own products lie 2.6 eV above the saddle. ", "r²SCAN+rVV10": 0.48, "HSE06-D3(BJ)": 0.58, "rev-vdW-DF2": 0.57, "RPBE": 0.9, "ωB97M-V": 0.5}, {"member": "GaF₃", "note": "F* + AlCl(CH₃)₂ → CH₃* + AlFCl(CH₃). Al goes to a bridging F of the same Ga atom. In r²SCAN+rVV10 this path's own products lie 1.6 eV above the saddle.", "r²SCAN+rVV10": 0.31, "HSE06-D3(BJ)": 0.46, "rev-vdW-DF2": 0.47, "RPBE": 0.87, "ωB97M-V": 0.39}], "agreement": {"margin": 0.03, "all methods but RPBE": {"on_each_member's_sign": {"agree": 2, "disagree": 0}, "on_each_pair's_order": {"agree": 1, "disagree": 0}}, "all methods": {"on_each_member's_sign": {"agree": 2, "disagree": 0}, "on_each_pair's_order": {"agree": 0, "disagree": 0, "too_close_to_tell": 1}}, "HSE06-D3(BJ) against r²SCAN+rVV10": {"on_each_member's_sign": {"agree": 2, "disagree": 0}, "on_each_pair's_order": {"agree": 1, "disagree": 0}, "mean_difference": 0.125, "mean_absolute_difference_as_percent_of_the_mean_size": 31.6, "mean_absolute_difference_in_changes_between_members_as_percent_of_their_mean_size": 29.4}, "rev-vdW-DF2 against r²SCAN+rVV10": {"on_each_member's_sign": {"agree": 2, "disagree": 0}, "on_each_pair's_order": {"agree": 1, "disagree": 0}, "mean_difference": 0.125, "mean_absolute_difference_as_percent_of_the_mean_size": 31.6, "mean_absolute_difference_in_changes_between_members_as_percent_of_their_mean_size": 41.2}, "ωB97M-V against r²SCAN+rVV10": {"on_each_member's_sign": {"agree": 2, "disagree": 0}, "on_each_pair's_order": {"agree": 1, "disagree": 0}, "mean_difference": 0.05, "mean_absolute_difference_as_percent_of_the_mean_size": 12.7, "mean_absolute_difference_in_changes_between_members_as_percent_of_their_mean_size": 35.3}, "RPBE against r²SCAN+rVV10": {"on_each_member's_sign": {"agree": 2, "disagree": 0}, "on_each_pair's_order": {"agree": 0, "disagree": 0, "too_close_to_tell": 1}, "mean_difference": 0.49, "mean_absolute_difference_as_percent_of_the_mean_size": 124.1, "mean_absolute_difference_in_changes_between_members_as_percent_of_their_mean_size": 82.4}}}, {"quantity": "the largest rise on the whole way from the reactants to the products, any desorption included, in eV", "methods_and_checks": ["A model of a step in thermal atomic layer etching. Materials and reagents are varied systematically, so this pair needn't be a known or workable etch. A star marks what is bound to the surface. Each gas is the one written molecule, though some would condense or form dimers, as those of Al and Ga do strongly. Plane-wave PAW DFT on slabs in the DFT code, with no zero-point terms. A learned potential proposed the structures, r²SCAN+rVV10 converged them, and any other method is a single point on those. This sort missed our check against the temperatures at which chlorosilanes begin to exchange Cl for F on fluoride powders, which tests only an order. Over 14 cases, the path's highest point over the free reagent in r²SCAN+rVV10 put 16 of 22 like pairs (73%) in the measured order, where the mark was 75% and chance gives 50%. No other reagent or sort of surface was tested. Si(CH₃)₄, which doesn't react, lay above SiCl₄ on 5 of the 5 fluorides that have both values, where the mark was 5 of 6. No single step's measured barrier was found. RPBE has no dispersion term, so can put a state that dispersion binds, as it does a large adsorbed molecule, far too high. The methods' agreement is therefore also counted without it. A search with twice the effort and another seed led DFT to a highest saddle or a product over 0.1 eV lower in 8 of 28 repeated cases (by up to 1.19 eV), and to another sort of outcome in 3. On bare oxides alone, it found a lower one in 4 of 7. "], "members": [{"member": "AlF₃", "note": "F* + AlCl(CH₃)₂ → CH₃* + AlFCl(CH₃). Al goes to a terminal F that isn't bonded to that Al atom. In r²SCAN+rVV10 this path's own products lie 2.6 eV above the saddle. In r²SCAN+rVV10 it is the leaving molecule's desorption (with any later settling of the surface), after the exchange, from the most strongly bound state that a separate search found, into which no path was calculated. Along the path alone it's 3.09 eV. ", "r²SCAN+rVV10": 3.19, "HSE06-D3(BJ)": 3.01, "rev-vdW-DF2": 2.69, "RPBE": 1.93, "ωB97M-V": 3.07}, {"member": "GaF₃", "note": "F* + AlCl(CH₃)₂ → CH₃* + AlFCl(CH₃). Al goes to a bridging F of the same Ga atom. In r²SCAN+rVV10 this path's own products lie 1.6 eV above the saddle. In r²SCAN+rVV10 it is the leaving molecule's desorption (with any later settling of the surface), after the exchange, from the most strongly bound state that a separate search found, into which no path was calculated. Along the path alone it's 2.43 eV.", "r²SCAN+rVV10": 2.84, "HSE06-D3(BJ)": 2.66, "rev-vdW-DF2": 2.37, "RPBE": 1.49, "ωB97M-V": 2.74}], "agreement": {"margin": 0.03, "all methods but RPBE": {"on_each_member's_sign": {"agree": 2, "disagree": 0}, "on_each_pair's_order": {"agree": 1, "disagree": 0}}, "all methods": {"on_each_member's_sign": {"agree": 2, "disagree": 0}, "on_each_pair's_order": {"agree": 1, "disagree": 0}}, "HSE06-D3(BJ) against r²SCAN+rVV10": {"on_each_member's_sign": {"agree": 2, "disagree": 0}, "on_each_pair's_order": {"agree": 1, "disagree": 0}, "mean_difference": -0.18, "mean_absolute_difference_as_percent_of_the_mean_size": 6.0, "mean_absolute_difference_in_changes_between_members_as_percent_of_their_mean_size": 0.0}, "rev-vdW-DF2 against r²SCAN+rVV10": {"on_each_member's_sign": {"agree": 2, "disagree": 0}, "on_each_pair's_order": {"agree": 1, "disagree": 0}, "mean_difference": -0.485, "mean_absolute_difference_as_percent_of_the_mean_size": 16.1, "mean_absolute_difference_in_changes_between_members_as_percent_of_their_mean_size": 8.6}, "ωB97M-V against r²SCAN+rVV10": {"on_each_member's_sign": {"agree": 2, "disagree": 0}, "on_each_pair's_order": {"agree": 1, "disagree": 0}, "mean_difference": -0.11, "mean_absolute_difference_as_percent_of_the_mean_size": 3.6, "mean_absolute_difference_in_changes_between_members_as_percent_of_their_mean_size": 5.7}, "RPBE against r²SCAN+rVV10": {"on_each_member's_sign": {"agree": 2, "disagree": 0}, "on_each_pair's_order": {"agree": 1, "disagree": 0}, "mean_difference": -1.3, "mean_absolute_difference_as_percent_of_the_mean_size": 43.3, "mean_absolute_difference_in_changes_between_members_as_percent_of_their_mean_size": 25.7}}}, {"quantity": "the saddle's energy from the gas, in eV", "methods_and_checks": ["A model of a step in thermal atomic layer etching. Materials and reagents are varied systematically, so this pair needn't be a known or workable etch. A star marks what is bound to the surface. Each gas is the one written molecule, though some would condense or form dimers, as those of Al and Ga do strongly. Plane-wave PAW DFT on slabs in the DFT code, with no zero-point terms. A learned potential proposed the structures, r²SCAN+rVV10 converged them, and any other method is a single point on those. This sort missed our check against the temperatures at which chlorosilanes begin to exchange Cl for F on fluoride powders, which tests only an order. Over 14 cases, the path's highest point over the free reagent in r²SCAN+rVV10 put 16 of 22 like pairs (73%) in the measured order, where the mark was 75% and chance gives 50%. No other reagent or sort of surface was tested. Si(CH₃)₄, which doesn't react, lay above SiCl₄ on 5 of the 5 fluorides that have both values, where the mark was 5 of 6. No single step's measured barrier was found. RPBE has no dispersion term, so can put a state that dispersion binds, as it does a large adsorbed molecule, far too high. The methods' agreement is therefore also counted without it. A search with twice the effort and another seed led DFT to a highest saddle or a product over 0.1 eV lower in 8 of 28 repeated cases (by up to 1.19 eV), and to another sort of outcome in 3. On bare oxides alone, it found a lower one in 4 of 7. "], "members": [{"member": "AlF₃", "note": "F* + AlCl(CH₃)₂ → CH₃* + AlFCl(CH₃). Al goes to a terminal F that isn't bonded to that Al atom. In r²SCAN+rVV10 this path's own products lie 2.6 eV above the saddle. ", "r²SCAN+rVV10": -1.72, "HSE06-D3(BJ)": -1.55, "rev-vdW-DF2": -1.32, "RPBE": -0.1, "ωB97M-V": -1.64}, {"member": "GaF₃", "note": "F* + AlCl(CH₃)₂ → CH₃* + AlFCl(CH₃). Al goes to a bridging F of the same Ga atom. In r²SCAN+rVV10 this path's own products lie 1.6 eV above the saddle.", "r²SCAN+rVV10": -2.03, "HSE06-D3(BJ)": -1.75, "rev-vdW-DF2": -1.54, "RPBE": -0.19, "ωB97M-V": -1.88}], "agreement": {"margin": 0.03, "all methods but RPBE": {"on_each_member's_sign": {"agree": 2, "disagree": 0}, "on_each_pair's_order": {"agree": 1, "disagree": 0}}, "all methods": {"on_each_member's_sign": {"agree": 2, "disagree": 0}, "on_each_pair's_order": {"agree": 1, "disagree": 0}}, "HSE06-D3(BJ) against r²SCAN+rVV10": {"on_each_member's_sign": {"agree": 2, "disagree": 0}, "on_each_pair's_order": {"agree": 1, "disagree": 0}, "mean_difference": 0.225, "mean_absolute_difference_as_percent_of_the_mean_size": 12.0, "mean_absolute_difference_in_changes_between_members_as_percent_of_their_mean_size": 35.5}, "rev-vdW-DF2 against r²SCAN+rVV10": {"on_each_member's_sign": {"agree": 2, "disagree": 0}, "on_each_pair's_order": {"agree": 1, "disagree": 0}, "mean_difference": 0.445, "mean_absolute_difference_as_percent_of_the_mean_size": 23.7, "mean_absolute_difference_in_changes_between_members_as_percent_of_their_mean_size": 29.0}, "ωB97M-V against r²SCAN+rVV10": {"on_each_member's_sign": {"agree": 2, "disagree": 0}, "on_each_pair's_order": {"agree": 1, "disagree": 0}, "mean_difference": 0.115, "mean_absolute_difference_as_percent_of_the_mean_size": 6.1, "mean_absolute_difference_in_changes_between_members_as_percent_of_their_mean_size": 22.6}, "RPBE against r²SCAN+rVV10": {"on_each_member's_sign": {"agree": 2, "disagree": 0}, "on_each_pair's_order": {"agree": 1, "disagree": 0}, "mean_difference": 1.73, "mean_absolute_difference_as_percent_of_the_mean_size": 92.3, "mean_absolute_difference_in_changes_between_members_as_percent_of_their_mean_size": 71.0}}}, {"quantity": "the adsorption energy, in eV", "methods_and_checks": ["A model of a step in thermal atomic layer etching. Materials and reagents are varied systematically, so this pair needn't be a known or workable etch. A star marks what is bound to the surface. Each gas is the one written molecule, though some would condense or form dimers, as those of Al and Ga do strongly. Plane-wave PAW DFT on slabs in the DFT code, with no zero-point terms. A learned potential proposed the structures, r²SCAN+rVV10 converged them, and any other method is a single point on those. This sort missed our check against the temperatures at which chlorosilanes begin to exchange Cl for F on fluoride powders, which tests only an order. Over 14 cases, the path's highest point over the free reagent in r²SCAN+rVV10 put 16 of 22 like pairs (73%) in the measured order, where the mark was 75% and chance gives 50%. No other reagent or sort of surface was tested. Si(CH₃)₄, which doesn't react, lay above SiCl₄ on 5 of the 5 fluorides that have both values, where the mark was 5 of 6. No single step's measured barrier was found. RPBE has no dispersion term, so can put a state that dispersion binds, as it does a large adsorbed molecule, far too high. The methods' agreement is therefore also counted without it. A search with twice the effort and another seed led DFT to a highest saddle or a product over 0.1 eV lower in 8 of 28 repeated cases (by up to 1.19 eV), and to another sort of outcome in 3. On bare oxides alone, it found a lower one in 4 of 7. "], "members": [{"member": "AlF₃", "note": "F* + AlCl(CH₃)₂ → CH₃* + AlFCl(CH₃). The gas is bound as an adduct, by its Al to the surface's F.", "r²SCAN+rVV10": -2.2, "HSE06-D3(BJ)": -2.12, "rev-vdW-DF2": -1.89, "RPBE": -1.0, "ωB97M-V": -2.14}, {"member": "GaF₃", "note": "F* + AlCl(CH₃)₂ → CH₃* + AlFCl(CH₃). The gas is bound as an adduct, by its Al to the surface's F.", "r²SCAN+rVV10": -2.33, "HSE06-D3(BJ)": -2.21, "rev-vdW-DF2": -2.0, "RPBE": -1.06, "ωB97M-V": -2.27}], "agreement": {"margin": 0.03, "all methods but RPBE": {"on_each_member's_sign": {"agree": 2, "disagree": 0}, "on_each_pair's_order": {"agree": 1, "disagree": 0}}, "all methods": {"on_each_member's_sign": {"agree": 2, "disagree": 0}, "on_each_pair's_order": {"agree": 1, "disagree": 0}}, "HSE06-D3(BJ) against r²SCAN+rVV10": {"on_each_member's_sign": {"agree": 2, "disagree": 0}, "on_each_pair's_order": {"agree": 1, "disagree": 0}, "mean_difference": 0.1, "mean_absolute_difference_as_percent_of_the_mean_size": 4.4, "mean_absolute_difference_in_changes_between_members_as_percent_of_their_mean_size": 30.8}, "rev-vdW-DF2 against r²SCAN+rVV10": {"on_each_member's_sign": {"agree": 2, "disagree": 0}, "on_each_pair's_order": {"agree": 1, "disagree": 0}, "mean_difference": 0.32, "mean_absolute_difference_as_percent_of_the_mean_size": 14.1, "mean_absolute_difference_in_changes_between_members_as_percent_of_their_mean_size": 15.4}, "ωB97M-V against r²SCAN+rVV10": {"on_each_member's_sign": {"agree": 2, "disagree": 0}, "on_each_pair's_order": {"agree": 1, "disagree": 0}, "mean_difference": 0.06, "mean_absolute_difference_as_percent_of_the_mean_size": 2.6, "mean_absolute_difference_in_changes_between_members_as_percent_of_their_mean_size": 0.0}, "RPBE against r²SCAN+rVV10": {"on_each_member's_sign": {"agree": 2, "disagree": 0}, "on_each_pair's_order": {"agree": 1, "disagree": 0}, "mean_difference": 1.24, "mean_absolute_difference_as_percent_of_the_mean_size": 54.5, "mean_absolute_difference_in_changes_between_members_as_percent_of_their_mean_size": 53.8}}}, {"quantity": "the reaction energy, in eV", "methods_and_checks": ["A model of a step in thermal atomic layer etching. Materials and reagents are varied systematically, so this pair needn't be a known or workable etch. A star marks what is bound to the surface. Each gas is the one written molecule, though some would condense or form dimers, as those of Al and Ga do strongly. Plane-wave PAW DFT on slabs in the DFT code, with no zero-point terms. A learned potential proposed the structures, r²SCAN+rVV10 converged them, and any other method is a single point on those. This sort missed our check against the temperatures at which chlorosilanes begin to exchange Cl for F on fluoride powders, which tests only an order. Over 14 cases, the path's highest point over the free reagent in r²SCAN+rVV10 put 16 of 22 like pairs (73%) in the measured order, where the mark was 75% and chance gives 50%. No other reagent or sort of surface was tested. Si(CH₃)₄, which doesn't react, lay above SiCl₄ on 5 of the 5 fluorides that have both values, where the mark was 5 of 6. No single step's measured barrier was found. RPBE has no dispersion term, so can put a state that dispersion binds, as it does a large adsorbed molecule, far too high. The methods' agreement is therefore also counted without it. A search with twice the effort and another seed led DFT to a highest saddle or a product over 0.1 eV lower in 8 of 28 repeated cases (by up to 1.19 eV), and to another sort of outcome in 3. On bare oxides alone, it found a lower one in 4 of 7. "], "members": [{"member": "AlF₃", "note": "F* + AlCl(CH₃)₂ → CH₃* + AlFCl(CH₃).", "r²SCAN+rVV10": 0.89, "HSE06-D3(BJ)": 0.89, "rev-vdW-DF2": 0.8, "RPBE": 0.94, "ωB97M-V": 0.84}, {"member": "GaF₃", "note": "F* + AlCl(CH₃)₂ → CH₃* + AlFCl(CH₃).", "r²SCAN+rVV10": -0.39, "HSE06-D3(BJ)": -0.35, "rev-vdW-DF2": -0.55, "RPBE": -0.31, "ωB97M-V": -0.42}], "agreement": {"margin": 0.03, "all methods but RPBE": {"on_each_member's_sign": {"agree": 2, "disagree": 0}, "on_each_pair's_order": {"agree": 1, "disagree": 0}}, "all methods": {"on_each_member's_sign": {"agree": 2, "disagree": 0}, "on_each_pair's_order": {"agree": 1, "disagree": 0}}, "HSE06-D3(BJ) against r²SCAN+rVV10": {"on_each_member's_sign": {"agree": 2, "disagree": 0}, "on_each_pair's_order": {"agree": 1, "disagree": 0}, "mean_difference": 0.02, "mean_absolute_difference_as_percent_of_the_mean_size": 3.1, "mean_absolute_difference_in_changes_between_members_as_percent_of_their_mean_size": 3.1}, "rev-vdW-DF2 against r²SCAN+rVV10": {"on_each_member's_sign": {"agree": 2, "disagree": 0}, "on_each_pair's_order": {"agree": 1, "disagree": 0}, "mean_difference": -0.125, "mean_absolute_difference_as_percent_of_the_mean_size": 19.5, "mean_absolute_difference_in_changes_between_members_as_percent_of_their_mean_size": 5.5}, "ωB97M-V against r²SCAN+rVV10": {"on_each_member's_sign": {"agree": 2, "disagree": 0}, "on_each_pair's_order": {"agree": 1, "disagree": 0}, "mean_difference": -0.04, "mean_absolute_difference_as_percent_of_the_mean_size": 6.3, "mean_absolute_difference_in_changes_between_members_as_percent_of_their_mean_size": 1.6}, "RPBE against r²SCAN+rVV10": {"on_each_member's_sign": {"agree": 2, "disagree": 0}, "on_each_pair's_order": {"agree": 1, "disagree": 0}, "mean_difference": 0.065, "mean_absolute_difference_as_percent_of_the_mean_size": 10.2, "mean_absolute_difference_in_changes_between_members_as_percent_of_their_mean_size": 2.3}}}]}